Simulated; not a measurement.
{"formula": "Hf4Fe3Al16", "space_group": "P4/mmm", "property": "orbital make-up of the electronic states", "method": {"name": "r²SCAN, with Löwdin's projections of the states", "program": "our DFT code", "known_error": "In our tests on 61 crystals, our DFT code and VASP agreed within 0.05 eV on a centre and 1 point on a share nine times in ten, but another choice of orbitals often changes a share by 10 to 60% of itself, and typically moves a centre by 0.1 eV, or by 0.3 for an early metal's d and 0.7 for a metal's p."}, "notes": ["Our DFT code projects the states on free atoms' orbitals, made orthogonal by Löwdin's method, and our own script averages over energy, so counts and shares are approximate.", "A shell's centre is the mean energy of the middle 80% of its filled states, over all its element's atoms, and its marks are the means around their 10% and 90% points. Its count includes its share of the bonds, so a formally empty shell has one too.", "Energies are from the Fermi level, and states are counted down to −12 eV, or −17 for Hf 5d and Al 3p. A shell may have gaps between its marks, so its centre is a mean and needn't be a level. Weight in a distant band can pull a mark far out, and the centre too.", "Densities of states are of both spins, and are converged to about 5%, except beside narrow peaks and in dips. Those at the Fermi level are averaged over about 0.1 eV, so beside a steep edge they take in its tail.", "The rest of the states lies in shells that aren't named, such as most elements' outer s, or in no orbital, as between the atoms. Most metals' empty p shells aren't projected on, so their neighbours' counts and shares take in part of that weight.", "These states are calculated without spin–orbit coupling, which would split Hf 5d.", "The remaining notes are on the crystal's structure and ground state.", "r²SCAN puts the magnetic metals Cr, Fe and Co too low in energy beside many of their compounds, so one that has been made can seem unstable, most of all where that element is among its competing phases.", "r²SCAN can give a metal moments that are too large, or that the real one lacks, and can choose the wrong order."], "caution": "The crystal's structure or ground state is in some doubt; see the notes after the results.", "values": {"filled_shells": {"Hf 5d": {"electrons_per_atom": 3.4, "centre_eV": -2.8, "lower_mark_eV": -6.0, "upper_mark_eV": -0.7}, "Fe 3d": {"electrons_per_atom": 7.3, "centre_eV": -1.67, "lower_mark_eV": -3.4, "upper_mark_eV": -0.6}, "Al 3p": {"electrons_per_atom": 2.2, "centre_eV": -3.85, "lower_mark_eV": -7.9, "upper_mark_eV": -1.1}}, "states_at_the_fermi_level_per_eV_per_atom": 0.3, "mean_states_per_eV_per_atom_in_ranges_from_the_fermi_level": {"−1.5 to 0 eV": 0.6, "−0.3 to 0 eV": 0.28, "0 to 0.3 eV": 0.25, "0 to 1.5 eV": 0.46}, "shares_at_the_fermi_level_percent": {"Fe 3d": 36, "Al 3p": 30, "Hf 5d": 25, "the rest": 9}, "states_at_the_fermi_level_per_eV_per_atom_of_its_element": {"Hf 5d": 0.43, "Fe 3d": 0.82, "Al 3p": 0.13}}, "structure": {"cell": {"a": 5.831, "c": 10.797}, "sites": [["Hf", "4i", 0, 0.5, 0.1935], ["Fe", "1a", 0, 0, 0], ["Fe", "2e", 0, 0.5, 0.5], ["Al", "2g", 0, 0, 0.2125], ["Al", "2h", 0.5, 0.5, 0.1931], ["Al", "4j", 0.2764, 0.2764, 0], ["Al", "8r", 0.2515, 0.2515, 0.3824]], "relaxed_in": "r²SCAN", "starting_structure": "a calculated one from the Alexandria database"}, "ground_state": {"method": "r²SCAN", "program": "our DFT code", "energy_above_hull_meV_per_atom": 93, "magnetic_order": "antiferromagnetic", "kind_of_order_is_decided_in_this_method": false}, "notes_on_the_results": {"notes": ["Within 1.5 eV of the Fermi level the density of states, per eV and atom and averaged over about 0.1 eV, is highest (1.11) at −1.10 eV. It stays above half of that from −1.38 to −0.63 eV. Within 1.5 eV of the Fermi level it is lowest (0.22) at +0.20 eV.", "The remaining notes are on the crystal's structure and ground state.", "The magnetic order is undecided, since the lowest states are too close to rank with confidence."]}, "run_times": {"this_property": ["Our DFT code, r²SCAN single point with density of states (46 atoms, 100 k-points, 384-point k-mesh for the density of states, spin-polarised): 2.9 min on 16 vCPUs (AMD EPYC)."]}}